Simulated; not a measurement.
{"formula": "Mg2NiAuN", "space_group": "P4/mmm", "property": "optical response and colour of a metal", "method": {"name": "r²SCAN", "program": "dft", "known_error": "In our tests on 21 metals, its reflectance near 633 nm missed the measured one by 4 percentage points in the median, but by 19 to 28 in copper, TiN and AuAl₂, and in an earlier test by 38 in VN."}, "notes": ["The spectrum is that of independent particles, without local fields or spin–orbit coupling. The free electrons' damping isn't calculated, but taken as 0.1 eV. The transitions between bands are smeared by 0.1 eV, and their lifetimes, which would smooth peaks and dips, are left out.", "A reflectance is a flat surface's at normal incidence, and the colour is that of its mirror reflection in daylight. They and ε are means over polarisations. The film is free-standing and has that mean ε, and the sunlight is AM1.5G. The sphere is far smaller than the wavelength, and a value for a range is a mean over photon energy.", "r²SCAN puts the filled d bands of Au too high, so any transitions from them begin too low, in a true metal by some tenths of an eV. These are the figures of the magnetic order that is given, and can change much with that order. The plasma energy and colour can be far off if the moments are false.", "The lowest plasmon is taken as the first energy at which ε₁ rises through zero with an ε₂ under 2, or under 5 if that zero is sharp. The strongest peak of energy loss can lie far higher.", "The remaining notes are on the crystal's structure and ground state.", "r²SCAN can give a metal moments that are too large, or that the real one lacks, and can choose the wrong order."], "structure": {"cell": {"a": 4.332, "c": 3.654}, "sites": [["Mg", "2e", 0, 0.5, 0.5], ["Ni", "1a", 0, 0, 0], ["Au", "1c", 0.5, 0.5, 0], ["N", "1b", 0, 0, 0.5]], "relaxed_in": "r²SCAN", "starting_structure": "a calculated one from the Alexandria database"}, "values": {"unscreened_plasma_energy_of_free_electrons_eV": 3.03, "least_unscreened_plasma_energy_over_polarisations_eV": 2.73, "polarisation_of_plasmon_and_onset": "along c", "lowest_plasmon_eV": 3.82, "interband_onset_eV": null, "width_of_clear_window_above_plasmon_eV": 0.0, "reflectance_percent": {"450 nm": 57, "550 nm": 59, "633 nm": 59, "650 nm": 59}, "permittivity_at_633_nm": {"ε1": -2.4, "ε2": 19}, "interband_ε2": {"0.5 eV": 84, "0.75 eV": 48, "1 eV": 27, "1.25 eV": 22, "1.5 eV": 23, "2 eV": 19, "3 eV": 8.9, "5 eV": 5.5}, "plasmonic_quality_−ε1/ε2_at_633_nm": 0.12, "colour_CIELAB": {"L*": 82, "a*": -3, "b*": 2, "C*": 3}, "sunlight_absorbed_by_an_opaque_piece_percent": 40, "daylight_through_a_10_nm_film_percent": 24, "width_of_hyperbolic_range_eV": 0.0, "absorption_of_a_small_sphere_in_water_um2_per_um3": {"400 to 700 nm": 20, "700 to 1350 nm": 4.9}, "mean_interband_ε2_from_800_to_2500_nm": 37}, "ground_state": {"method": "r²SCAN", "program": "dft", "energy_above_hull_meV_per_atom": 109, "magnetic_order": "antiferromagnetic"}, "notes_on_the_results": {"notes": ["The free electrons' plasma energy is 3.03 eV (2.8 across c and 3.5 along c). The plasmon is given for light polarised along c, where the crystal conducts best. With the transitions between bands, the lowest plasmon lies at 3.82 eV, where that polarisation's ε₁ rises through zero and ε₂, with the free electrons' part, is 3.4. With such a loss a zero counts only if its width is under a fifth of its energy, and this one's width is 0.56 eV. By axis, the lowest plasmons are: none under 8 eV (a zero at 0.96 eV is too damped) across c and 3.82 eV along c.", "For light polarised along c, the ε₂ of the transitions between bands is already over 1 at 0.3 eV, the lowest energy that is looked at, so no onset is given. It is over 1 at the plasmon, so no clear window, in which it would stay under 1, opens there.", "At 633 nm, by axis, ε is 2.2 + 22i across c and −12 + 14i along c. Depending on the polarisation, it reflects 54% across c and 68% along c, a contrast of 15 points by the unrounded values.", "The absorption of a small sphere of it in water has no strong, clear peak between 0.5 and 5 eV, but rises to 83 μm² per μm³ by 5 eV. The sphere's plasmon needs ε₁ near −3.5 and a small ε₂.", "From 0.91 eV to 2.16 eV, ε₁ is negative for one polarisation and positive for another, and that is the widest of several such stretches. But to count as hyperbolic it has to be larger in size than ε₂ in both, and no such range is 0.05 eV wide. Within that stretch it comes nearest at 1.32 eV, where ε is 10 + 20i across c and −26 + 26i along c."]}, "run_times": {"this_property": ["r²SCAN single point with independent-particle optics (10 atoms, 640 k-points, 320-point k-mesh for the optics, 117 bands, k·p interpolation between the k-points, spin-polarised): 60 s on 16 vCPUs (AMD EPYC)."]}}